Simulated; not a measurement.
{"formula": "KPbNpCl6", "space_group": "P-31c", "property": "electric field gradients and quadrupole couplings", "method": {"name": "r²SCAN+U (U = 1 eV on Np)", "program": "dft", "known_error": "In our tests on 74 crystals, none a known magnet or with a U, 83 quadrupole couplings lay typically 10% from the measured ones, but small ones can be far off, and in four salts with nearly degenerate d orbitals Fe's Mössbauer splittings were mostly 1.6 to 3 times too large."}, "notes": ["The gradients are for atoms at rest. Vzz is the tensor's principal value of largest size. A coupling is the size of eQVzz/h, for the isotope's tabulated quadrupole moment Q (Stone, IAEA, INDC(NDS)-0833, 2021).", "Spin–orbit coupling is left out, which can move the gradients at and beside Pb and Np. In our tests it moved some heavy elements' by next to nothing, and Bi's in Bi₂Se₃ by over half.", "We haven't compared a gradient at Pb with measurement, so the known error doesn't cover it.", "The gradients are those of the magnetic state, whose order, uneven filling of the orbitals or slight distortion can give a site a gradient or an asymmetry that the structure's symmetry forbids. Where it makes a site's atoms differ, the largest is given. An NQR line leaves out the hyperfine field of that order, which would split it.", "The remaining notes are on the crystal's structure and ground state.", "The ground state's moments on neptunium are the spins alone, without the orbital moments that spin–orbit coupling brings. The real moments on neptunium, and their order, may be quite different, or they may vanish.", "With spin–orbit coupling a gap in r²SCAN+U is usually too narrow, so it needn't be nearer the real one than the gap without.", "r²SCAN+U can choose the wrong magnetic order, or give one to a crystal that really has none."], "caution": "The crystal's structure or ground state is in some doubt; see the notes after the results.", "structure": {"cell": {"a": 7.375, "c": 13.141}, "sites": [["K", "2b", 0, 0, 0], ["Pb", "2c", "1/3", "2/3", 0.25], ["Np", "2d", "2/3", "1/3", 0.25], ["Cl", "12i", 0.0145, 0.3691, 0.6309]], "relaxed_in": "r²SCAN+U (U = 1 eV on Np)", "starting_structure": "a calculated one from the Alexandria database"}, "values": {"sites": {"K": {"Vzz_1e21_V_per_m2": 0.28, "asymmetry": 0.0, "isotope": "39K", "quadrupole_coupling_size_MHz": 0.41, "highest_NQR_line_MHz": 0.205}, "Pb": {"Vzz_1e21_V_per_m2": 3.84, "asymmetry": 0.0}, "Np": {"Vzz_1e21_V_per_m2": null}, "Cl": {"Vzz_1e21_V_per_m2": -4.61, "asymmetry": 0.63, "Vzz_axis": "at 82° to its shortest bond (to Np)", "isotope": "35Cl", "quadrupole_coupling_size_MHz": 9.12, "highest_NQR_line_MHz": 4.85}}}, "ground_state": {"method": "r²SCAN+U", "program": "dft", "energy_above_hull_meV_per_atom": 52, "magnetic_order": "ferromagnetic", "kind_of_order_is_decided_in_this_method": false}, "notes_on_the_results": {"notes": ["In 10²¹ V/m², Vzz comes out as −0.48 (asymmetry 0.00) at Np. That isn't given as a value, since the f shell may be partly filled, and this calculation can't be relied on for which of its orbitals are filled.", "By Löwdin's projections, Cl's p orbital along the axis of Vzz holds 1.90 electrons, and the two across it 1.80 each on average. These counts move charge from anions to cations, so they compare only between sites with like neighbours, and to about 0.03 electron. In our tests an imbalance of under 0.2 electron followed the gradient poorly.", "The remaining notes are on the crystal's structure and ground state.", "The magnetic order is undecided, since the lowest states are too close to rank with confidence. The spins lie 7.4 Å or more apart and hardly couple, so they would be paramagnetic at all but the lowest temperatures.", "The electrons with a U may settle in several states, and this is the lowest that a search found in this cell."]}, "run_times": {"this_property": ["r²SCAN+U single point with electric field gradients (18 atoms, 75 k-points, spin-polarised): 19 s on 16 vCPUs (AMD EPYC).", "r²SCAN+U single point (18 atoms, 75 k-points, spin-polarised): 37 s on 16 vCPUs (Intel Xeon).", "Together these used 15 vCPU-minutes."]}}